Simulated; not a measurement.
{"formula": "Y3PO3", "space_group": "C2/m", "property": "Seebeck coefficient against doping and temperature", "of": {"carriers": "holes"}, "method": {"name": "Boltzmann equation at a constant relaxation time, on r²SCAN's bands with spin–orbit coupling", "program": "The DFT code and BoltzTraP2 26.3.1", "known_error": "In our only tests with gaps over 1 eV in r²SCAN, on three oxides and TiCoSb, whose gaps reach 2.2 eV, it fell short of all 14 measured coefficients, typically by a third. Our checks add no k-points between the lines that a note describes, so a value can occasionally be off by several times what they show, above all where many bands cross near an edge, as in a supercell."}, "notes": ["Each mass is that of one parabolic band with as many holes and the same conductivity or Seebeck coefficient.", "While one sign of carrier conducts, the coefficient depends on how the relaxation time changes with energy, and not on its length. The second set of values has scattering in proportion to the density of states, which in doped crystals missed measurements by more, nearly always falling short, and sometimes had the wrong sign.", "Doping only moves the Fermi level in the static crystal's bands, which is crude at 10²¹ per cm³. Phonon drag and polarons are left out, and whether the crystal can be so doped or so heated isn't calculated.", "The remaining notes are on the crystal's structure and ground state.", "The gap in r²SCAN is typically 20 to 30% too narrow, by our tests."], "caution": "Some of these results are doubtful; see the notes after them.", "values": {"net_doping_per_cm3": [1e+18, 1e+19, 1e+20, 1e+21], "seebeck_coefficient_microvolt_per_K": {"300 K": [561, 363, 174, 50], "600 K": [648, 450, 256, 82], "900 K": [690, 492, 295, 102]}, "seebeck_coefficient_with_scattering_by_density_of_states_microvolt_per_K": {"300 K": [531, 333, 138, 61], "600 K": [612, 414, 222, 99], "900 K": [674, 476, 283, 123]}, "seebeck_coefficient_by_axis_microvolt_per_K": {"best conducting": {"300 K": [562, 365, 175, 51], "600 K": [650, 452, 258, 83], "900 K": [692, 494, 297, 104]}, "second": {"300 K": [525, 327, 131, -9], "600 K": [583, 384, 187, 3], "900 K": [614, 416, 218, 19]}, "third": {"300 K": [546, 349, 157, 4], "600 K": [612, 413, 216, 25], "900 K": [639, 444, 245, 44]}}, "conductivity_over_relaxation_time_1e18_per_ohm_m_s": {"300 K": [0.062, 0.62, 6.1, 54], "600 K": [0.059, 0.59, 5.8, 53], "900 K": [0.056, 0.56, 5.5, 51]}, "conductivity_over_relaxation_time_by_axis_1e18_per_ohm_m_s": {"best conducting": {"300 K": [0.18, 1.8, 18, 160], "600 K": [0.17, 1.7, 17, 160], "900 K": [0.16, 1.6, 16, 150]}, "second": {"300 K": [0.0064, 0.063, 0.55, 1.5], "600 K": [0.004, 0.039, 0.35, 1.3], "900 K": [0.0027, 0.027, 0.25, 1.1]}, "third": {"300 K": [0.0025, 0.025, 0.24, 1.1], "600 K": [0.002, 0.019, 0.18, 0.97], "900 K": [0.0015, 0.015, 0.14, 0.84]}}, "undoped_seebeck_coefficient_microvolt_per_K": {"900 K": 827}, "undoped_seebeck_coefficient_with_scattering_by_density_of_states_microvolt_per_K": {"900 K": 977}, "undoped_seebeck_coefficient_by_axis_microvolt_per_K": {"best conducting": {"900 K": 988}, "second": {"900 K": -897}, "third": {"900 K": -67}}, "undoped_conductivity_over_relaxation_time_1e18_per_ohm_m_s": {"900 K": 0.00085}, "undoped_conductivity_over_relaxation_time_by_axis_1e18_per_ohm_m_s": {"best conducting": {"900 K": 0.0023}, "second": {"900 K": 0.00018}, "third": {"900 K": 7.3e-05}}, "undoped_carriers_of_each_sign_per_cm3": {"900 K": 1.4e+16}, "fermi_level_below_the_valence_band_top_eV": {"300 K": [-0.11, -0.05, 0.02, 0.19], "600 K": [-0.27, -0.15, -0.02, 0.19], "900 K": [-0.45, -0.27, -0.08, 0.18]}, "conductivity_mass_in_electron_masses": {"300 K": [0.45, 0.45, 0.46, 0.52], "600 K": [0.48, 0.48, 0.49, 0.53], "900 K": [0.5, 0.5, 0.51, 0.55]}, "seebeck_mass_in_electron_masses": {"300 K": [1.7, 1.7, 1.6, 1.7], "600 K": [1.7, 1.7, 1.7, 1.4], "900 K": [1.5, 1.5, 1.5, 1.2]}, "highest_power_factor_over_relaxation_time_1e10_W_per_m_K2_s": {"300 K": 20, "600 K": 50, "900 K": 69}, "doping_at_that_power_factor_per_cm3": {"300 K": 4e+20, "600 K": 4e+20, "900 K": 4e+20}, "seebeck_coefficient_at_that_power_factor_microvolt_per_K": {"300 K": 91, "600 K": 152, "900 K": 170}, "with_a_coefficient_of_at_least_100_microvolt_per_K": {"highest_power_factor_over_relaxation_time_1e10_W_per_m_K2_s": {"300 K": 20}, "doping_at_that_power_factor_per_cm3": {"300 K": 3e+20}, "seebeck_coefficient_at_that_power_factor_microvolt_per_K": {"300 K": 101}}, "gap_of_these_bands_eV": 1.67}, "structure": {"cell": {"a": 12.798, "b": 3.699, "c": 11.544, "beta": 118.67}, "sites": [["Y", "4i", 0.1129, 0, 0.4425], ["Y", "4i", 0.1256, 0, 0.8896], ["Y", "4i", 0.3299, 0, 0.785], ["P", "4i", 0.3815, 0, 0.316], ["O", "4i", 0.0675, 0, 0.201], ["O", "4i", 0.3104, 0, 0.5883], ["O", "4i", 0.3357, 0, 0.9853]], "relaxed_in": "r²SCAN", "starting_structure": "a guess, made by putting other elements into a known structure and scaling its cell"}, "ground_state": {"method": "r²SCAN", "program": "dft", "energy_above_hull_meV_per_atom": 99, "magnetic_order": "none"}, "notes_on_the_results": {"notes": ["The bands have a gap of 1.67 eV, against a gap of 1.67 eV without spin–orbit coupling.", "Within 0.3 eV of their top, the valence bands have maxima at the zone-boundary point k = (0, 0, 0.5) (one valley) and at Γ (one valley, 0.11 eV lower). Here k is in the reciprocal axes of the conventional cell. Valleys with a barrier of under 15 meV between them count as one. Where two bands cross, the interpolation can make the crossing look like a valley.", "The sums count the calculated bands' states within 1.2 eV of the band edges, with BoltzTraP2's limit on the Fermi function's argument (fd._FD_XMAX) set to 60. For the second set, our script finds the mean squared velocity at each energy in bins of 0.005 meV, on up to eight randomly shifted k-meshes.", "BoltzTraP2 interpolated the bands from 1,437 k-points that symmetry leaves distinct, and misses further points near the edges by about 1 meV. The crystal's lattice planes lie up to 10.1 Å apart, so each k-point near a band edge was put on a line of 16 across the zone, at right angles to those planes. As a check, the sums were repeated with lines of half as many, and with a Fourier series that is smoother from one line to the next, each time with other random shifts. That changes the given tables of Seebeck coefficients and conductivities by 2% or less, with a coefficient's size taken as at least 86 μV/K and at most 500.", "The undoped values hang on the gap, and the coefficient above all on the assumption that electrons and holes have the same relaxation time. At 900 K they hold only for a perfect crystal, since a real one's defects can outnumber so few carriers. At 300 and 600 K so few carriers cross the gap that they aren't given.", "The values without an axis are for grains of all orientations side by side. In so low a symmetry the axes are the conductivity's principal ones, which are found anew at each doping and temperature. It can conduct under 5% as well along the second and along the third as it does at best, so the coefficient there is of little use.", "The highest power factor is sought among the dopings of 10¹⁷ to 10²¹ per cm³ that give the coefficient the carriers' own sign, and leave the Fermi level within 0.5 eV of the gap. At 300 K its coefficient is under 100 μV/K in size, so the carriers' own conduction of heat would leave a poor thermoelectric."]}, "run_times": {"this_property": ["r²SCAN+SOC single point with band energies, 3 runs (14 atoms, 36 k-points): from 29 s (bands at 51 k-points) to 40 s (bands at 167 k-points) on 16 vCPUs, summing to 1.8 min.", "r²SCAN+SOC single point with band energies, 5 runs (14 atoms, 36 k-points): from 72 s to 1.8 min (both of those: bands at 202 k-points) on 16 vCPUs (Intel Xeon), summing to 7.6 min.", "BoltzTraP2, band interpolation and Boltzmann transport, 3 runs (14 atoms, 8 bands): from 12 s (727 irreducible k-points) to 26 s (1,437 irreducible k-points) on 4 vCPUs (AMD EPYC), summing to 59 s.", "BoltzTraP2, band interpolation and search for valleys (14 atoms, 8 bands, 431 irreducible k-points): 4 s on 4 vCPUs (Intel Xeon).", "Together these used 2.6 vCPU-hours."]}}